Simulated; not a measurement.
{"formula": "NbSbF10", "space_group": "P-1", "property": "surface energy and band edges", "of": {"face": "(0 1 0)", "termination": "F, with F at 0.49 Å and F at 1.10 Å beneath it as cut"}, "method": {"name": "r²SCAN+rVV10 on a slab, with HSE06 for the band edges that are marked so", "program": "dft", "known_error": "In our tests on ten faces, ionisation energies were on average 0.4 eV off in HSE06 and 0.8 in r²SCAN, and up to 1.1 and 1.7 too low (MgO), and seven faces' affinities 0.3 and 0.4 eV off on average, and up to 0.9 and 1.2; the surface energy is untested."}, "notes": ["Layers, chains or molecules can stay where the learned potential left them, with forces under the limit, so the outer atoms' moves are unsure.", "The cut breaks no bond between nearest neighbours.", "The slab is bare and stoichiometric. A learned potential (PET-OMat) chose its cut and starting positions, from which r²SCAN+rVV10 relaxed it, with its middle held. A reconstruction may have been missed.", "The values leave out spin–orbit coupling.", "The remaining notes are on the crystal's structure and ground state.", "The gap of a halide in r²SCAN+rVV10 is typically 25 to 35% too narrow, by our tests."], "caution": "The crystal's structure or ground state is in some doubt; see the notes after the results.", "values": {"surface_energy_J_per_m2": 0.12, "ionisation_energy_eV": 10.9, "electron_affinity_eV": 5.45, "ionisation_energy_hse06_eV": 12.12, "electron_affinity_hse06_eV": 5.1, "gap_at_face_eV": 5.46, "tensile_surface_stress_averaged_over_directions_N_per_m": 0.0, "outer_atoms_move_out_from_slab_middle_A": {"F": 0.04}}, "structure": {"cell": {"a": 5.526, "b": 7.082, "c": 9.167, "alpha": 87.46, "beta": 74.67, "gamma": 79.64}, "sites": [["Nb", "2i", 0.1698, 0.3587, 0.2123], ["Sb", "2i", 0.4712, 0.2316, 0.6876], ["F", "2i", -0.0309, 0.8172, 0.8606], ["F", "2i", 0.0438, 0.3345, 0.4171], ["F", "2i", 0.2099, 0.4644, 0.7411], ["F", "2i", 0.2018, 0.5356, 0.0567], ["F", "2i", 0.2139, 0.0955, 0.6862], ["F", "2i", 0.258, 0.975, 0.3566], ["F", "2i", 0.2931, 0.5946, 0.3039], ["F", "2i", 0.4352, 0.197, 0.8955], ["F", "2i", 0.4837, 0.7017, 0.5154], ["F", "2i", 0.501, 0.2432, 0.1794]], "relaxed_in": "r²SCAN+rVV10", "starting_structure": "a measured one from the Crystallography Open Database", "slab": {"atoms": 72, "thickness_A": 20.9, "surface_cell": {"a": 5.53, "b": 9.17, "gamma": 105.3}}}, "ground_state": {"method": "r²SCAN+rVV10", "program": "dft", "energy_above_hull_meV_per_atom": 0, "magnetic_order": "none"}, "notes_on_the_results": {"notes": ["The remaining notes are on the crystal's structure and ground state.", "The crystal's relaxation moved far from the starting structure.", "Its volume ends 10% smaller than in the measured structure from which it began. The calculation leaves out thermal and zero-point expansion."]}, "run_times": {"this_property": ["The learned potential PET-OMat, first guess at the structure, which DFT may not use (24 atoms): 14 s on 4 vCPUs (Intel Xeon).", "The learned potential PET-OMat, screening and relaxations of candidate slabs, 4 runs: from 3.4 min (at most 128 atoms, 1 face) to 10 min (at most 128 atoms, 14 faces) on 16 vCPUs, summing to 24 min.", "r²SCAN+rVV10 relaxation in a fixed cell, 8 runs (cell with vacuum): from 29 s (48 atoms, 9 k-points, 6 steps) to 2.0 min (192 atoms, 3 k-points, 6 steps) on 16 vCPUs (AMD EPYC), summing to 6.8 min.", "r²SCAN+rVV10 single point, 15 runs: from 8 s (24 atoms, 36 k-points) to 2.0 min (192 atoms, 4 k-points, cell with vacuum) on 16 vCPUs (AMD EPYC), summing to 7.7 min.", "r²SCAN+rVV10 single point with band energies, 5 runs: from 8 s (24 atoms, 24 k-points, bands at 1 k-point) to 5.3 min (192 atoms, 4 k-points, bands at 14 k-points, cell with vacuum) on 16 vCPUs (AMD EPYC), summing to 9.1 min.", "r²SCAN+rVV10 single point with band energies (24 atoms, 18 k-points, bands at 1 k-point): 10 s on 4 vCPUs (AMD EPYC).", "HSE06 single point with band energies (24 atoms, 18 k-points, bands at 1 k-point): 23 s on 16 vCPUs (AMD EPYC).", "HSE06 single point, 3 runs (48 atoms, 6 k-points, cell with vacuum): 14 min each on 16 vCPUs (AMD EPYC), summing to 42 min.", "HSE06 single point (120 atoms, 3 k-points, cell with vacuum): 54 min on 32 vCPUs (AMD EPYC).", "Together these used 53 vCPU-hours.", "These runs were for 4 cuts of its faces together."]}}